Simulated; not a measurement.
{"formula": "C12H9Br2IN2Zn", "space_group": "P-1", "property": "spin–orbit splittings at the band edges", "method": {"name": "r²SCAN with spin–orbit coupling", "program": "dft", "known_error": "In our tests on 11 semiconductors with no atom heavier than tellurium, r²SCAN's split-off energies were typically 5% under the measured ones (in Carrier and Wei, arXiv:cond-mat/0403409), while its gaps are usually too narrow, and its spin splittings have had only one test against measurement (Sakano et al., arXiv:1205.3005)."}, "notes": ["The bands, and so the gap, were made self-consistent with spin–orbit coupling, with no atom moved.", "The crystal has an inversion, which with time reversal keeps every level twofold, so no band's spins are split.", "Coordinates of k are in the reciprocal axes of the conventional cell."], "caution": "The crystal's structure or ground state is in some doubt; see the notes after the results.", "values": {"r²SCAN_gap_without_the_coupling_eV": 1.95, "r²SCAN_gap_with_the_coupling_eV": 1.9, "valence_top_at": "zone-boundary point k = (0.5, 0.5, 0)", "conduction_bottom_at": "zone-boundary point k = (0.5, 0, 0.5)", "valence_spin_splitting_meV": 0, "valence_spin_splitting_coefficient_α_eV_Å": 0, "conduction_spin_splitting_meV": 0, "conduction_spin_splitting_coefficient_α_eV_Å": 0}, "structure": {"cell": {"a": 7.586, "b": 8.748, "c": 11.159, "alpha": 88.18, "beta": 71.34, "gamma": 86.34}, "sites": [["N", "2i", 0.0469, 0.0269, 0.2383], ["N", "2i", 0.2498, 0.9429, 0.0027], ["H", "2i", 0.0354, 0.4418, 0.3491], ["H", "2i", 0.1379, 0.0216, 0.5875], ["H", "2i", 0.1564, 0.7549, 0.5068], ["H", "2i", 0.2339, 0.3649, 0.1336], ["H", "2i", 0.2652, 0.6579, 0.9329], ["H", "2i", 0.3554, 0.1612, 0.9744], ["H", "2i", 0.4021, -0.0046, 0.4135], ["H", "2i", 0.4365, 0.1085, 0.7933], ["H", "2i", 0.4264, 0.5536, 0.7217], ["Zn", "2i", 0.1022, 0.815, 0.1576], ["C", "2i", 0.0378, 0.3252, 0.3186], ["C", "2i", 0.0588, 0.9319, 0.6458], ["C", "2i", 0.0681, 0.7836, 0.6019], ["C", "2i", 0.1499, 0.2827, 0.1982], ["C", "2i", 0.1511, 0.1324, 0.161], ["C", "2i", 0.2633, 0.0806, 0.0359], ["C", "2i", 0.3402, 0.7334, 0.8573], ["C", "2i", 0.3443, 0.8892, 0.8802], ["C", "2i", 0.4363, 0.9864, 0.7808], ["C", "2i", 0.4306, 0.6744, 0.7379], ["C", "2i", 0.4736, 0.2286, 0.3589], ["C", "2i", 0.472, 0.0727, 0.3378], ["I", "2i", 0.3331, 0.311, 0.5413], ["Br", "2i", 0.1203, 0.3432, 0.8677], ["Br", "2i", 0.3135, 0.6736, 0.2396]], "relaxed_in": "r²SCAN+rVV10", "starting_structure": "a measured one from the Crystallography Open Database"}, "ground_state": {"method": "r²SCAN+rVV10", "program": "dft", "energy_above_hull_meV_per_atom": 246, "magnetic_order": "none"}, "notes_on_the_results": {"notes": ["Without the coupling, neither edge is a threefold level that lies clear of the other bands, so no split-off energy is given.", "The remaining notes are on the crystal's structure and ground state.", "In our tests on crystals of molecules, so narrow a gap in r²SCAN+rVV10 was typically 25 to 40% narrower than HSE06's, which may itself be too narrow."]}, "run_times": {"this_property": ["r²SCAN single point, 2 runs (54 atoms): 15 s (18 k-points) and 31 s (60 k-points) on 16 vCPUs (Intel Xeon).", "r²SCAN single point with band energies, 3 runs (54 atoms, 18 k-points): from 20 s (bands at 46 k-points) to 41 s (bands at 96 k-points) on 16 vCPUs (Intel Xeon), summing to 82 s.", "r²SCAN+SOC single point with band energies (54 atoms, 18 k-points, with a search for the band edges over many further k-points): 41 s on 16 vCPUs (Intel Xeon).", "Together these used 45 vCPU-minutes."]}}